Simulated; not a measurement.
{"formula": "LiYbAlF6", "space_group": "P-31c", "property": "refractive index and optical absorption", "method": {"name": "r²SCAN by independent particles, moved to HSE06's gap, without excitons, local fields, phonons or spin–orbit coupling", "program": "dft", "known_error": "We have no test on compounds of ytterbium, and in our tests on 54 other crystals with direct gaps over 1.2 eV, it missed the refractive index measured below the gap by 3% on average."}, "notes": ["The onsets share the error of HSE06's gap. In our tests on two compounds of divalent ytterbium, HSE06's gap without spin–orbit coupling was 0.3 and 0.85 eV narrower than the measured one.", "HSE06 puts ytterbium's filled 4f levels too high, so a gap that starts from them is too narrow, and far too narrow with the coupling.", "The remaining notes are on the crystal's structure and ground state.", "r²SCAN binds trivalent Yb too weakly, by about 0.6 eV for each Yb atom beyond its usual error, and divalent YbCl₂ by 0.4, in our tests against measurement.", "r²SCAN puts ytterbium's filled 4f states too high, so the real gap may be much wider than r²SCAN's.", "With spin–orbit coupling a gap in r²SCAN is usually too narrow, so it needn't be nearer the real one than the gap without."], "caution": "Some of these results are doubtful; see the notes after them.", "structure": {"cell": {"a": 5.019, "c": 9.845}, "sites": [["Li", "2c", "1/3", "2/3", 0.25], ["Yb", "2b", 0, 0, 0], ["Al", "2d", "2/3", "1/3", 0.25], ["F", "12i", 0.0287, 0.3797, 0.6453]], "relaxed_in": "r²SCAN", "starting_structure": "a calculated one from the Materials Project"}, "values": {"refractive_index_at_long_wavelengths": 1.44, "electronic_permittivity": 2.08, "refractive_index_at_589_nm": 1.45, "birefringence_at_long_wavelengths": 0.002, "birefringence_at_589_nm": 0.002, "abbe_number": 54, "onset_of_direct_absorption_at_1_per_μm_eV": 5.0, "onset_above_band_gap_eV": 2.04, "onset_of_direct_absorption_at_10_per_μm_eV": 5.74, "direct_absorption_at_589_nm_per_μm": 0, "efficiency_of_an_ideal_solar_cell_0.5_μm_thick_by_direct_absorption_percent": 0.4}, "ground_state": {"method": "r²SCAN", "program": "dft", "energy_above_hull_meV_per_atom": 0, "magnetic_order": "none"}, "notes_on_the_results": {"notes": ["The shift to HSE06's gap, of 2.71 eV, is probably set by d or f levels. It would then be false for the other transitions, and this spectrum far from the real one.", "Every transition is moved up by 2.71 eV, which makes the least direct gap 2.96 eV, as in HSE06. That is also its band gap, to within 0.02 eV.", "The transition across r²SCAN's least direct gap, at Γ, is forbidden or nearly so: its Kane energy 2|p|²/m is under 0.01 eV. No transition at that point up to 3.0 eV higher has a mean Kane energy of 1 eV.", "Direct absorption that is under 1 per μm, but can still matter in a thick piece, begins at the least direct gap of 2.96 eV.", "Some polarisation reaches 1 per μm at 4.94 eV, and at 5.06 eV all of them do, a spread of 0.11 eV. By axis, it is first reached at 4.94 eV across c and 5.06 eV along c.", "Up to 10 eV, the mean ε₂, smoothed, has peaks of 1.8 at 5.9 eV and 0.24 at 9.0 eV.", "Sunlight (AM1.5G) offers 2.1 mA/cm² above the band gap of 2.95 eV, of which a film 500 nm thick on a mirror, with no reflection at its front, absorbs 0.2. With only the radiative loss of a perfect absorber with that gap, a film's efficiency would be 0.4%. That is as uncertain as the absorption near the edge.", "The shift exceeds the gap that it corrects, so the strength of the absorption near the edge is uncertain. r²SCAN misplaces the f levels of Yb, so the transitions from or to them are unreliable.", "Spin–orbit coupling, which is left out, narrows the least direct gap by 0.66 eV, and may move the onsets by as much. The Abbe number would be lower, with the edge so near to blue light. A solar cell's efficiency could be far from this one."]}, "run_times": {"this_property": ["HSE06 single point with band energies (18 atoms, 75 k-points, bands at 3 k-points): 79 s on 16 vCPUs (AMD EPYC).", "r²SCAN single point with independent-particle optics, 2 runs (18 atoms, 196 k-points): 31 s (1 k-point for the optics, 31 empty bands) and 8.0 min (59 empty bands) on 4 vCPUs (AMD EPYC).", "Together these used 55 vCPU-minutes."]}}